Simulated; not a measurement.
{"property": "the equilibrium shape of a monolayer island, and the repulsion between steps, from series of vicinal faces", "crystal": "hcp Ru", "terrace": "(0001)", "series": ["Steps on Ru(0001), by the step's direction"], "method": "Plane-wave PAW DFT in VASP 6.6.1, in r²SCAN+rVV10, PBEsol, RPBE and LDA, with the dataset Ru (made for PBE), a cutoff of 400 eV and 0.3 eV of first-order Methfessel–Paxton smearing, from which the energies are extrapolated to none. In rVV10, b is 11.95. PBEsol relaxed the atoms, keeping their symmetry, until no force passed 0.010 eV/Å, with rough real-space projectors and 10 to 33 k-points in the whole zone. Each method's energy is a single point on that structure, stretched to the method's own bulk lattice, on 42 to 150 k-points in PBEsol and as dense a mesh in the others. Each slab's energy includes a small correction for the truncation of its Ewald sum. The runs have no spin. There is no spin–orbit, zero-point or thermal term. No reconstruction was tried, though some real faces and edges have one. The slabs are about 18 Å thick.", "definitions": "A step's energy is that of a vicinal face, which is a regular staircase of steps one layer high, less that of its terraces, from flat slabs, for each length of step. Where an edge can end in several ways the lowest counts. The crystal's two sorts of layer take turns, so these energies are means for both, and the shape treats A and B steps as alike, though a real island has unequal sides. Elastic and dipolar forces between steps add a strength over the squared width to the lone step's energy. The fit takes that form. Its ± adds in quadrature its standard error, from few points, and its change when the terraces' energy comes from the two flat slabs of the nearest thicknesses in place of a line through all. It leaves out other errors that the points share. These terraces are narrow, and electronic interactions, which can have either sign, may outweigh that term, so a strength isn't resolved if it's within about three errors of zero, or if the energies change little more with the width than in the numerical checks. The ratios and the shape use each step's widest terraces, and not the fit. The shape is Wulff's construction for a large island one layer high at 0 K, from these directions alone. At real temperatures kinks round its corners.", "known_errors": "This method missed our check against eight ratios of step energies from measured island shapes, which are at finite temperature. r²SCAN+rVV10's median error was 14% (PBEsol 12%, LDA 10%, RPBE 21%), against our mark of 5%, and 15% for guessing that all steps are alike. It was within 7% on Cu(111), Cu(100), Al(111) and Pb(111), and 22% high on Pt(111). Those figures are for Al's first slabs, which were 18 Å thick. At 24 Å, with a denser k-mesh and wider smearing, r²SCAN+rVV10's ratio for Al(111) goes from 3% low to 7% low, which puts the wrong step lowest. In PBEsol tests, steps' energies on Cu(111), Cu(100), Ru(0001), Mo(110) and Ir(111) stayed within ±1.5% in slabs 16 to 24 Å thick. Al's were up to 17% higher at 18 Å than at 24 Å with a denser k-mesh and wider smearing. From 24 to 36 Å, four of Al's then stayed within ±3%. One on Ir(110) varied by ±9% from 18 to 30 Å, one on Pb(100) by ±10% from 18 to 24 Å, and one on Pb(111) by ±13% from 18 to 36 Å. On wide terraces of Cu and Ag, a k-mesh 1.7 times as dense each way moved them by 1 to 3%. So a ratio within about 5% of one isn't resolved.", "steps": {"the close-packed steps (A and B in turn)": {"vicinal_faces": ["(01-14)", "(01-16)", "(01-19)", "(0 1 -1 12)"], "terraces'_widths_in_PBEsol_ang": [4.7, 7.0, 10.5, 14.0], "energies_meV_per_ang": {"r²SCAN+rVV10": [236.9, 230.7, 229.4, 229.5], "PBEsol": [237.6, 231.8, 230.3, 229.8], "RPBE": [193.7, 188.7, 187.3, 187.4], "LDA": [248.3, 242.8, 241.2, 241.0]}, "each_one's_largest_change_in_PBEsol_on_a_thinner_slab_or_a_coarser_k_mesh_meV_per_ang": [11.0, 18.5, 18.7, 25.7], "fitted_lone_step's_energy_meV_per_ang": {"r²SCAN+rVV10": "227.8 ± 6.4", "PBEsol": "228.5 ± 5.9", "RPBE": "186.0 ± 5.9", "LDA": "239.6 ± 6.6"}, "fitted_strength_of_repulsion_meV_ang": {"r²SCAN+rVV10": "192 ± 100", "PBEsol": "193 ± 88", "RPBE": "166 ± 93", "LDA": "181 ± 97"}, "sides_that_symmetry_makes_alike": 6, "share_of_the_island's_outline_percent": {"r²SCAN+rVV10": 93, "PBEsol": 96, "RPBE": 96, "LDA": 95}}, "the open step along [1-100]": {"vicinal_faces": ["(11-26)", "(11-28)", "(1 1 -2 11)", "(1 1 -2 14)"], "terraces'_widths_in_PBEsol_ang": [4.0, 5.4, 7.4, 9.4], "energies_meV_per_ang": {"r²SCAN+rVV10": [270.4, 265.3, 261.2, 259.5], "PBEsol": [272.0, 267.6, 263.6, 262.3], "RPBE": [222.7, 218.4, 214.4, 213.8], "LDA": [283.7, 278.8, 275.6, 274.0]}, "each_one's_largest_change_in_PBEsol_on_a_thinner_slab_or_a_coarser_k_mesh_meV_per_ang": [5.7, 11.6, 18.5, 21.0], "fitted_lone_step's_energy_meV_per_ang": {"r²SCAN+rVV10": "257.3 ± 4.9", "PBEsol": "260.2 ± 4.6", "RPBE": "211.6 ± 4.5", "LDA": "272.0 ± 5.1"}, "fitted_strength_of_repulsion_meV_ang": {"r²SCAN+rVV10": "218 ± 50", "PBEsol": "196 ± 46", "RPBE": "189 ± 47", "LDA": "189 ± 49"}, "sides_that_symmetry_makes_alike": 6, "share_of_the_island's_outline_percent": {"r²SCAN+rVV10": 7, "PBEsol": 4, "RPBE": 4, "LDA": 5}}}, "lowest_step": {"r²SCAN+rVV10": "the close-packed steps (A and B in turn)", "PBEsol": "the close-packed steps (A and B in turn)", "RPBE": "the close-packed steps (A and B in turn)", "LDA": "the close-packed steps (A and B in turn)"}, "ratios_of_energies_to_that_of_the close-packed steps (A and B in turn)": {"the open step along [1-100]": {"r²SCAN+rVV10": 1.13, "PBEsol": 1.14, "RPBE": 1.14, "LDA": 1.14}}, "island's_greatest_width_divided_by_its_least": {"r²SCAN+rVV10": 1.13, "PBEsol": 1.14, "RPBE": 1.14, "LDA": 1.14}, "bulk_lattices_ang": {"r²SCAN+rVV10": {"a": 2.701, "c": 4.253}, "PBEsol": {"a": 2.687, "c": 4.235}, "RPBE": {"a": 2.728, "c": 4.299}, "LDA": {"a": 2.675, "c": 4.219}}, "doubts": ["Some of these results are doubtful; see the notes after them."], "notes_on_the_results": {"doubts": ["Of the (0 1 -1 12) face: A numerical check moves PBEsol's 617 meV by 69 meV, so the values may be off by about as much.", "Of the (11-26) face: In r²SCAN+rVV10, spin lowers the thinner slab by 5 meV for each period of step, so that method's values, which are without spin, aren't of its lowest state. The other methods weren't tried with spin.", "Of the (11-28) face: In r²SCAN+rVV10, spin lowers the thinner slab by 6 meV for each period of step, so that method's values, which are without spin, aren't of its lowest state. The other methods weren't tried with spin."]}, "run_times": ["r²SCAN+rVV10 fit of a bulk lattice, in VASP (2 atoms): 517 s on 16 vCPUs (AMD EPYC).", "PBEsol fit of a bulk lattice, in VASP (2 atoms): 189 s on 16 vCPUs (AMD EPYC).", "RPBE fit of a bulk lattice, in VASP (2 atoms): 158 s on 16 vCPUs (AMD EPYC).", "LDA fit of a bulk lattice, in VASP (2 atoms): 156 s on 16 vCPUs (AMD EPYC).", "PBEsol relaxation of a slab, in VASP, 15 runs (34 to 120 atoms): 485 to 5,535 s each on 32 vCPUs (AMD EPYC, Intel Xeon).", "r²SCAN+rVV10 single point of a slab, in VASP, 19 runs (34 to 120 atoms): 239 to 20,872 s each on 32 vCPUs (AMD EPYC, Intel Xeon).", "PBEsol relaxation of a slab, in VASP, 10 runs (4 to 24 atoms): 42 to 439 s each on 16 vCPUs (AMD EPYC, Intel Xeon).", "r²SCAN+rVV10 single point of a slab, in VASP, 10 runs (4 to 24 atoms): 128 to 954 s each on 16 vCPUs (AMD EPYC).", "PBEsol single point of a slab, in VASP, 23 runs (34 to 120 atoms): 619 to 8,437 s each on 32 vCPUs (AMD EPYC, Intel Xeon).", "PBEsol single point of a slab, in VASP, 10 runs (4 to 24 atoms): 56 to 566 s each on 16 vCPUs (AMD EPYC).", "RPBE single point of a slab, in VASP, 8 runs (34 to 120 atoms): 669 to 10,896 s each on 32 vCPUs (AMD EPYC).", "RPBE single point of a slab, in VASP, 9 runs (4 to 12 atoms): 51 to 303 s each on 16 vCPUs (AMD EPYC).", "LDA single point of a slab, in VASP, 8 runs (34 to 120 atoms): 964 to 12,500 s each on 32 vCPUs (AMD EPYC, Intel Xeon).", "LDA single point of a slab, in VASP, 9 runs (4 to 12 atoms): 35 to 396 s each on 16 vCPUs (AMD EPYC).", "PBEsol relaxation of a slab, in VASP, which ended unfinished (74 atoms): 3,385 s on 32 vCPUs (AMD EPYC)."]}